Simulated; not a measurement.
{"series": "Core levels after adsorption of chlorinating gases on bare monoclinic ZrO₂(-111)", "what_changes": "the gas", "about": "These values are gathered from the members' own records, and the series may have further members that aren't given here. A pair of members is compared in the methods that have both. The methods disagree on it if two put it in opposite orders, each by more than any stated margin, and it's otherwise too close to tell if one is within that margin. Signs are counted likewise. A percentage is null where the mean size is within the margin. Agreement between methods doesn't show that they're right.", "quantities": [{"quantity": "Cl 2p3/2 binding energy from the clean face's vacuum level, in eV", "methods_and_checks": ["Plane-wave PAW DFT in VASP 6.6.1, as the difference of total energies with and without a core hole, corrected on a surface for the hole's periodic images. Each functional takes the same structure, which r²SCAN+rVV10 in our DFT code relaxed, mostly from a learned potential's proposal. Each element's binding energies are tied to one measured line, so the functionals' agreement on their size shows little, and it's their changes between members that test them. The runs have a frozen core, and on our test molecules r²SCAN's 2p shifts of Al, Si, P and S were on average 6 to 7% larger than all-electron PySCF's, by up to 0.6 eV, and some metals' were off by as large a share or more. A small shift whose initial- and final-state parts nearly cancel can be off by a larger one. A member with unlike atoms of an element gives the sort that its note names. Unless the quantity names an element, that atom can be of another element from one member to the next, as the one that binds comes first. Outside metals each face has its own zero, its vacuum level, so a change of binding energy between faces includes that of their potentials, and spectra wouldn't show it as it stands. Members can differ in their site and coverage, and their own records have the known errors."], "members": [{"member": "Cl2", "note": "2p3/2 of Cl in Cl2, bonded to Cl, and to Zr of the surface; its own record has a doubt; its sort is unchecked against measurements. Its energy was slow to settle, probably as electrons drifted into a level that the hole pulls down, so every functional's value may include some or all of that transfer.", "r²SCAN": 206.09, "HSE06": 206.47, "PBEsol": 206.05}, {"member": "BCl3", "note": "2p3/2 of Cl in BCl3, bonded to B, and to Zr of the surface; its sort is unchecked against measurements", "r²SCAN": 203.99, "HSE06": 204.01, "PBEsol": 204.02}], "agreement": {"margin": 0.1, "all methods": {"on_each_member's_sign": {"agree": 2, "disagree": 0}, "on_each_pair's_order": {"agree": 1, "disagree": 0}}, "HSE06 against r²SCAN": {"on_each_member's_sign": {"agree": 2, "disagree": 0}, "on_each_pair's_order": {"agree": 1, "disagree": 0}, "mean_difference": 0.2, "mean_absolute_difference_as_percent_of_the_mean_size": 0.1, "mean_absolute_difference_in_changes_between_members_as_percent_of_their_mean_size": 17.1}, "PBEsol against r²SCAN": {"on_each_member's_sign": {"agree": 2, "disagree": 0}, "on_each_pair's_order": {"agree": 1, "disagree": 0}, "mean_difference": -0.005, "mean_absolute_difference_as_percent_of_the_mean_size": 0.0, "mean_absolute_difference_in_changes_between_members_as_percent_of_their_mean_size": 3.3}}}, {"quantity": "shift of the named atom's line from the free molecule's, in eV", "methods_and_checks": ["Plane-wave PAW DFT in VASP 6.6.1, as the difference of total energies with and without a core hole, corrected on a surface for the hole's periodic images. Each functional takes the same structure, which r²SCAN+rVV10 in our DFT code relaxed, mostly from a learned potential's proposal. Each element's binding energies are tied to one measured line, so the functionals' agreement on their size shows little, and it's their changes between members that test them. The runs have a frozen core, and on our test molecules r²SCAN's 2p shifts of Al, Si, P and S were on average 6 to 7% larger than all-electron PySCF's, by up to 0.6 eV, and some metals' were off by as large a share or more. A small shift whose initial- and final-state parts nearly cancel can be off by a larger one. A member with unlike atoms of an element gives the sort that its note names. Unless the quantity names an element, that atom can be of another element from one member to the next, as the one that binds comes first. Outside metals each face has its own zero, its vacuum level, so a change of binding energy between faces includes that of their potentials, and spectra wouldn't show it as it stands. Members can differ in their site and coverage, and their own records have the known errors."], "members": [{"member": "Cl2", "note": "2p3/2 of Cl in Cl2, bonded to Cl, and to Zr of the surface; counted from free Cl2's Cl bonded to Cl; its own record has a doubt; its sort is unchecked against measurements. Its energy was slow to settle, probably as electrons drifted into a level that the hole pulls down, so every functional's value may include some or all of that transfer.", "r²SCAN": -1.83, "HSE06": -1.42, "PBEsol": -1.86}, {"member": "BCl3", "note": "1s of B in BCl3, bonded to 3 Cl, and to O of the surface; counted from free BCl3's B bonded to 3 Cl; its sort is unchecked against measurements", "r²SCAN": -2.34, "HSE06": -2.35, "PBEsol": -2.32}], "agreement": {"margin": 0.1, "all methods": {"on_each_member's_sign": {"agree": 2, "disagree": 0}, "on_each_pair's_order": {"agree": 1, "disagree": 0}}, "HSE06 against r²SCAN": {"on_each_member's_sign": {"agree": 2, "disagree": 0}, "on_each_pair's_order": {"agree": 1, "disagree": 0}, "mean_difference": 0.2, "mean_absolute_difference_as_percent_of_the_mean_size": 10.1, "mean_absolute_difference_in_changes_between_members_as_percent_of_their_mean_size": 82.4}, "PBEsol against r²SCAN": {"on_each_member's_sign": {"agree": 2, "disagree": 0}, "on_each_pair's_order": {"agree": 1, "disagree": 0}, "mean_difference": -0.005, "mean_absolute_difference_as_percent_of_the_mean_size": 1.2, "mean_absolute_difference_in_changes_between_members_as_percent_of_their_mean_size": 9.8}}}, {"quantity": "shift from the substrate's own line, of a surface atom that the species has changed, in eV", "methods_and_checks": ["Plane-wave PAW DFT in VASP 6.6.1, as the difference of total energies with and without a core hole, corrected on a surface for the hole's periodic images. Each functional takes the same structure, which r²SCAN+rVV10 in our DFT code relaxed, mostly from a learned potential's proposal. Each element's binding energies are tied to one measured line, so the functionals' agreement on their size shows little, and it's their changes between members that test them. The runs have a frozen core, and on our test molecules r²SCAN's 2p shifts of Al, Si, P and S were on average 6 to 7% larger than all-electron PySCF's, by up to 0.6 eV, and some metals' were off by as large a share or more. A small shift whose initial- and final-state parts nearly cancel can be off by a larger one. A member with unlike atoms of an element gives the sort that its note names. Unless the quantity names an element, that atom can be of another element from one member to the next, as the one that binds comes first. Outside metals each face has its own zero, its vacuum level, so a change of binding energy between faces includes that of their potentials, and spectra wouldn't show it as it stands. Members can differ in their site and coverage, and their own records have the known errors."], "members": [{"member": "Cl2", "note": "3d5/2 of surface Zr bonded to 6 O, and to Cl of the species; its sort is unchecked against measurements", "r²SCAN": 0.01, "HSE06": 0.02, "PBEsol": -0.01}, {"member": "BCl3", "note": "3d5/2 of surface Zr bonded to 6 O, and to Cl of the species; its sort is unchecked against measurements", "r²SCAN": 0.07, "HSE06": 0.08, "PBEsol": 0.04}], "agreement": {"margin": 0.1, "all methods": {"on_each_member's_sign": {"agree": 0, "disagree": 0, "too_close_to_tell": 2}, "on_each_pair's_order": {"agree": 0, "disagree": 0, "too_close_to_tell": 1}}, "HSE06 against r²SCAN": {"on_each_member's_sign": {"agree": 0, "disagree": 0, "too_close_to_tell": 2}, "on_each_pair's_order": {"agree": 0, "disagree": 0, "too_close_to_tell": 1}, "mean_difference": 0.01, "mean_absolute_difference_as_percent_of_the_mean_size": null, "mean_absolute_difference_in_changes_between_members_as_percent_of_their_mean_size": null}, "PBEsol against r²SCAN": {"on_each_member's_sign": {"agree": 0, "disagree": 0, "too_close_to_tell": 2}, "on_each_pair's_order": {"agree": 0, "disagree": 0, "too_close_to_tell": 1}, "mean_difference": -0.025, "mean_absolute_difference_as_percent_of_the_mean_size": null, "mean_absolute_difference_in_changes_between_members_as_percent_of_their_mean_size": null}}}]}